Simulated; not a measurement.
{"formula": "LaRh2PdB", "space_group": "P4/mmm", "property": "Bader charges", "method": {"name": "r²SCAN, with Bader's analysis of the density", "program": "our DFT code", "known_error": "In our tests on over 100 crystals, our DFT code's and VASP's mean charges of an element differed by 0.01 e in the median, and by about 0.3 e at most, in perchlorates, where our DFT code's match a calculation with all the electrons."}, "notes": ["A Bader charge is not an oxidation state: in a salt it's usually smaller, and in an alloy it also counts how the atoms share the space.", "Our own script averages the atoms' charges, and gives any maximum of the density on a bond between two like atoms of a non-metal or metalloid to those atoms.", "Electrons between the atoms, as in an electride, count as an atom's unless the density has a maximum there."], "values": {"mean_charges_e": {"La": 1.53, "Rh": -0.51, "Pd": -0.41, "B": -0.1}, "mean_basin_volumes_Å3": {"La": 18.5, "Rh": 17.9, "Pd": 17.3, "B": 7.3}}, "structure": {"cell": {"a": 4.275, "c": 4.314}, "sites": [["La", "1a", 0, 0, 0], ["Rh", "2e", 0, 0.5, 0.5], ["Pd", "1c", 0.5, 0.5, 0], ["B", "1d", 0.5, 0.5, 0.5]], "relaxed_in": "r²SCAN", "starting_structure": "a calculated one from the Open Quantum Materials Database"}, "ground_state": {"method": "r²SCAN", "program": "our DFT code", "energy_above_hull_meV_per_atom": 13, "magnetic_order": "none"}, "run_times": {"this_property": ["Our DFT code, r²SCAN single point with Bader charges (5 atoms, 1,024 k-points): 15 s on 4 vCPUs (AMD EPYC)."]}}